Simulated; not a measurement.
{"formula": "Y8Mg2In", "space_group": "C2/m", "property": "electric field gradients and quadrupole couplings", "method": {"name": "r²SCAN", "program": "dft", "known_error": "In our tests on 74 crystals, none a known magnet or with a U, 83 quadrupole couplings lay typically 10% from the measured ones, but small ones can be far off, and in four salts with nearly degenerate d orbitals Fe's Mössbauer splittings were mostly 1.6 to 3 times too large."}, "notes": ["The gradients are for atoms at rest. Vzz is the tensor's principal value of largest size. A coupling is the size of eQVzz/h, for the isotope's tabulated quadrupole moment Q (Stone, IAEA, INDC(NDS)-0833, 2021). A site's number counts its element's sites in the structure's order.", "Spin–orbit coupling is left out, which can move the gradients at and beside In. In our tests it moved some heavy elements' by next to nothing, and Bi's in Bi₂Se₃ by over half.", "The gradients are those of the magnetic state, whose order, uneven filling of the orbitals or slight distortion can give a site a gradient or an asymmetry that the structure's symmetry forbids. Where it makes a site's atoms differ, the largest is given. An NQR line leaves out the hyperfine field of that order, which would split it."], "caution": "Some of these results are doubtful; see the notes after them.", "values": {"sites": {"Y1": {"Vzz_1e21_V_per_m2": -4.35, "asymmetry": 0.63}, "Y2": {"Vzz_1e21_V_per_m2": 8.59, "asymmetry": 0.69}, "Y3": {"Vzz_1e21_V_per_m2": -2.24, "asymmetry": 0.02}, "Y4": {"Vzz_1e21_V_per_m2": 4.55, "asymmetry": 0.92}, "Mg": {"Vzz_1e21_V_per_m2": 0.37, "asymmetry": 0.4, "isotope": "25Mg", "quadrupole_coupling_size_MHz": 1.76, "highest_NQR_line_MHz": 0.512}, "In": {"Vzz_1e21_V_per_m2": -3.85, "asymmetry": 0.33, "Vzz_axis": "at 26° to its shortest bond (to Y)", "isotope": "115In", "quadrupole_coupling_size_MHz": 71.9, "highest_NQR_line_MHz": 11.9}}}, "structure": {"cell": {"a": 16.474, "b": 5.358, "c": 8.612, "beta": 120.34}, "sites": [["Y", "4i", 0.0942, 0, 0.4523], ["Y", "4i", 0.1812, 0, 0.9466], ["Y", "4i", 0.3635, 0, 0.8164], ["Y", "4i", 0.4348, 0, 0.2802], ["Mg", "4i", 0.2733, 0, 0.3832], ["In", "2a", 0, 0, 0]], "relaxed_in": "r²SCAN", "starting_structure": "a calculated one from the Alexandria database"}, "ground_state": {"method": "r²SCAN", "program": "dft", "energy_above_hull_meV_per_atom": 36, "magnetic_order": "ferromagnetic", "kind_of_order_is_decided_in_this_method": false}, "notes_on_the_results": {"notes": ["By Löwdin's projections, In's p orbital along the axis of Vzz holds 0.99 electrons, and the two across it 0.93 each on average. These counts move charge from anions to cations, so they compare only between sites with like neighbours, and to about 0.03 electron. In our tests an imbalance of under 0.2 electron followed the gradient poorly.", "At Y1, Y2, Y3, Y4 and Mg, a coarser mesh of k-points may change the gradient by up to a quarter, or by 0.04 × 10²¹ V/m² where it is small.", "Where the asymmetry is near 1, Vzz's sign and axis say little.", "The remaining notes are on the crystal's structure and ground state.", "The magnetic order is undecided, since the lowest states are too close to rank with confidence. DFT often gives a metal weak moments that the real one lacks, so this one's may not be real."]}, "run_times": {"this_property": ["r²SCAN single point with electric field gradients, 2 runs (11 atoms, spin-polarised): 54 s (288 k-points) and 1.7 min (640 k-points) on 16 vCPUs (AMD EPYC).", "r²SCAN single point (11 atoms, 288 k-points, spin-polarised): 59 s on 16 vCPUs (AMD EPYC).", "Together these used 57 vCPU-minutes."]}}